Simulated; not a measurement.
{"formula": "Pd2TiSn", "space_group": "Fm-3m", "property": "an error bar on a formation energy", "method": {"name": "BEEF-vdW's ensemble, starting from the crystal as relaxed in r²SCAN", "program": "VASP 6.6.1", "settings": {"compare": "elements"}, "run_in": "BEEF-vdW", "as_run": ["Energies in BEEF-vdW, by VASP. Each spread is one standard deviation over its ensemble of functionals, with the structures and densities held.", "The crystal was relaxed again in BEEF-vdW, without spin, as its ground state had no moments, and its volume grew by 3.9%."], "by_quantity": ["formation energy: BEEF-vdW, with its ensemble's spread"], "in_general": "The crystal, its elements and competing phases are relaxed in BEEF-vdW, which has an ensemble of variants (Wellendorff et al., 2012). All variants are GGAs with the same dispersion, so their spread misses shared errors. Of our 124 nonmagnetic compounds, 65% had a measured enthalpy within one spread. BEEF-vdW's formation enthalpies averaged 0.18 eV per atom too shallow for insulators, 0.12 for carbides, nitrides and borides, and about right for intermetallics. VASP gives the energies, their parts, forces and stresses, and ASE makes the ensemble's members from the parts. Our own scripts step the structures to their minima, take differences between phases, and work out the members' spread and shares."}, "notes": ["Energies in BEEF-vdW, by VASP. Each spread is one standard deviation over its ensemble of functionals, with the structures and densities held.", "It wasn't set against any competing phase."], "structure": {"cell": {"a": 6.418}, "sites": [["Pd", "8c", 0.25, 0.25, 0.25], ["Ti", "4a", 0, 0, 0], ["Sn", "4b", 0.5, 0.5, 0.5]], "relaxed_in": "r²SCAN", "starting_structure": "a calculated one from the Materials Cloud three-dimensional crystals database, as copied in the data set Massive Atomic Diversity"}, "values": {"formation_energy_in_BEEF-vdW_in_eV_per_atom": -0.56, "spread_of_the_formation_energy_over_BEEF-vdW's_ensemble_in_eV_per_atom": 0.122}, "notes_on_the_results": {"notes": ["The crystal was relaxed again in BEEF-vdW, without spin, as its ground state had no moments, and its volume grew by 3.9%.", "Formation energy: −0.560 eV per atom, with a spread of 0.122, from fcc Pd (space group Fm-3m, ferromagnetic in BEEF-vdW, unlike the real metal), hcp Ti (space group P6_3/mmc) and grey Sn (space group Fd-3m)."], "on_the_method": {"uncertainty_of_the_calculation": {"formation energy": "0.12 eV per atom"}}}, "run_times": {"this_calculation": ["VASP, BEEF-vdW single point (4 atoms, 4×4×4 k-mesh, light settings): 18 s on 16 vCPUs (AMD EPYC).", "The learned potential PET-OMat, finite-difference Hessian to precondition DFT's relaxation, 2 runs (4 atoms): 7 to 8 s each on 4 vCPUs (Intel Xeon).", "VASP, BEEF-vdW relaxation, 2 runs (4 atoms): 1.9 min (7×7×7 k-mesh, 4 steps) and 3.8 min (12×12×12 k-mesh, 3 steps) on 16 vCPUs.", "VASP, BEEF-vdW single point with its error ensemble, 4 runs: from 30 s (2 atoms, 3,888 k-points) to 86 s (4 atoms, 12×12×12 k-mesh) on 16 vCPUs, summing to 3.2 min.", "Together these used 2.5 vCPU-hours."]}}